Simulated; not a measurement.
{"formula": "Cr3IrN", "space_group": "Pm-3m", "property": "plasma frequency and Fermi velocity", "method": {"name": "r²SCAN", "program": "The DFT code and BoltzTraP2 26.3.1", "known_error": "In our tests on 28 metals, its plasma frequencies missed the measured ones by 13% in the median and were mostly too high, most of all in the magnets Fe and FeSn, at 1.7 and 2.6 times the measured."}, "notes": ["BoltzTraP2 interpolated the bands from 320 irreducible k-points. The sums over the Fermi surface are at 300 K, without spin–orbit coupling, averaged over magnetic domains. The plasma frequency is Drude's, unscreened. All electrons are taken to have one mean free path λ, which isn't calculated. Correlations that make electrons heavier are left out.", "These are the figures of the magnetic order that is given, and can change much with that order.", "The remaining notes are on the crystal's structure and ground state.", "r²SCAN can give a metal moments that are too large, or that the real one lacks, and can choose the wrong order.", "r²SCAN puts the magnetic metals Cr, Fe and Co too low in energy beside many of their compounds, so this crystal's energy above the hull may be too high."], "caution": "The crystal's structure or ground state is in some doubt; see the notes after the results.", "structure": {"cell": {"a": 3.879}, "sites": [["Cr", "3c", 0, 0.5, 0.5], ["Ir", "1a", 0, 0, 0], ["N", "1b", 0.5, 0.5, 0.5]], "relaxed_in": "r²SCAN", "starting_structure": "a calculated one from the Materials Project"}, "values": {"plasma_frequency_eV": 4.77, "rms_fermi_velocity_1e5_m_per_s": 4.22, "resistivity_times_mean_free_path_1e-16_ohm_m2": 10.0, "spin_polarisation_of_current_percent": 14}, "ground_state": {"method": "r²SCAN", "program": "dft", "energy_above_hull_meV_per_atom": 94, "magnetic_order": "ferrimagnetic"}, "notes_on_the_results": {"notes": ["The mean plasma frequency is 3.60 eV for the majority spin and 3.14 eV for the minority spin, which add in squares. In these sums the two spins have 0.31 and 0.26 states per eV and atom, with root-mean-square velocities of 4.30 and 4.12 × 10⁵ m/s. With one relaxation time, the current's spin polarisation is 14%, in favour of the majority spin.", "The remaining notes are on the crystal's structure and ground state.", "In its magnetic order, a distortion strains the crystal by up to 0.2%, which is averaged out in the structure that is given."]}, "run_times": {"this_property": ["r²SCAN single point with band energies (5 atoms, 1,458 k-points, bands at 128 k-points, spin-polarised): 49 s on 4 vCPUs (Intel Xeon).", "r²SCAN single point with band energies, 2 runs (5 atoms, 1,458 k-points, bands at 320 k-points, spin-polarised): 22 to 23 s each on 16 vCPUs (AMD EPYC).", "BoltzTraP2, band interpolation and Boltzmann transport, 2 runs (5 atoms, 11 bands): 9 s (128 irreducible k-points) and 10 s (320 irreducible k-points) on 4 vCPUs (AMD EPYC).", "Together these used 17 vCPU-minutes."]}}